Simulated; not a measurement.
{"formula": "SnNb2O6", "space_group": "C2/c", "property": "a calculation that gave no result", "of": "an insulator's gap by self-consistent GW, the same whatever the starting functional", "method": {"name": "QSGW, starting from the crystal as relaxed in r²SCAN", "program": "Our DFT code; VASP 6.6.1", "in_general": "Quasiparticle self-consistent GW iterates the levels and orbitals until they reproduce themselves, so it doesn't depend on the starting functional. Its screening lacks the attraction between electrons and holes and is too weak, so its gaps were 0.55 eV wider than measured ones on average over 154 crystals (Großmann and colleagues, 2025). Spin–orbit coupling and phonons, which both narrow gaps, are left out. Our DFT code calculates the first step and VASP the further cycles. Our own scripts extrapolate the first step in plane waves and k-points, add the cycles' change, corrected for their coarse mesh, and interpolate onto denser bands."}, "notes": ["Its times may leave out other runs that it had begun."], "structure": {"cell": {"a": 17.168, "b": 4.892, "c": 5.586, "beta": 91.4}, "sites": [["Sn", "4e", 0, 0.2273, 0.25], ["Nb", "8f", 0.1699, 0.2407, 0.6749], ["O", "8f", 0.0729, 0.0804, 0.5931], ["O", "8f", 0.1435, 0.4605, 0.9267], ["O", "8f", 0.2192, 0.0607, 0.3508]], "relaxed_in": "r²SCAN", "starting_structure": "a measured one from the Crystallography Open Database"}, "notes_on_the_results": {"notes": ["It was stopped before it finished."]}, "run_times": {"this_calculation": ["Our DFT code, G₀W₀@r²SCAN quasiparticle energies with their ground state (18 atoms, 2×2×2 k-mesh, 2,316 bands, 260 eV screening cutoff): 63 s on 60 vCPUs (AMD EPYC).", "Our DFT code, G₀W₀@r²SCAN quasiparticle energies with their ground state, 2 runs (18 atoms, 2×2×2 k-mesh): 25 s (609 bands, 100 eV screening cutoff) and 49 s (657 bands, 105 eV screening cutoff) on 4 vCPUs (AMD EPYC).", "Our DFT code, G₀W₀@r²SCAN quasiparticle energies with their ground state (18 atoms, 2×2×2 k-mesh, 1,213 bands, 165 eV screening cutoff): 33 s on 16 vCPUs (AMD EPYC).", "Our DFT code, G₀W₀@HSE06 quasiparticle energies with their ground state, 2 runs (18 atoms, 609 bands, 100 eV screening cutoff): 28 s (15 k-points) and 39 s (25 k-points) on 16 vCPUs (Intel Xeon).", "Our DFT code, r²SCAN single point with band energies (18 atoms, 36 k-points, bands at 11 k-points): 8 s on 4 vCPUs (AMD EPYC)."]}}